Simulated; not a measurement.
{"formula": "CrVMoO6", "space_group": "P4_2nm", "property": "orbital make-up of the electronic states", "method": {"name": "r²SCAN+U (U = 1 eV on Cr, 1 eV on V and 2.7 eV on Mo), with Löwdin's projections of the states", "program": "our DFT code", "known_error": "In our tests on eleven compounds of Cr to Ni, VASP's U, which acts on other orbitals than our DFT code's, gave the d states 1 to 9 points more of the valence edge, in one made the lowest empty state another band's, and moved the d states' centre up by up to 0.4 eV and the anion's p down by up to 0.6 in the five where those were compared, while another choice of orbitals often changes a share by 10 to 60% of itself."}, "notes": ["Our DFT code projects the states on free atoms' orbitals, made orthogonal by Löwdin's method, and our own script averages over energy, so counts and shares are approximate.", "A shell's centre is the mean energy of the middle 80% of its filled states, over all its element's atoms, and its marks are the means around their 10% and 90% points. Its count includes its share of the bonds, so a formally empty shell has one too.", "What a shell has below the lowest energy that is counted, as in the 2s bands of N, O and F, is left out, so its count can be short.", "Energies are from the valence-band top, and states are counted down to −12 eV. A shell may have gaps between its marks, so its centre is a mean and needn't be a level. Weight in a distant band can pull a mark far out, and the centre too.", "The U lowers the filled states of the shell that it acts on and raises the empty ones, so these figures depend on its size.", "The shares of the highest filled and the lowest empty state are means over any states that are degenerate with them. Those within 0.3 eV can differ, since a flatter band nearby can outweigh that state.", "The rest of the states lies in shells that aren't named, such as most elements' outer s, or in no orbital, as between the atoms. Most metals' empty p shells aren't projected on, so their neighbours' counts and shares take in part of that weight.", "The remaining notes are on the crystal's structure and ground state.", "The gap in r²SCAN+U may be too narrow, but a U on Mo or W can also open a gap in a crystal that is really a metal.", "r²SCAN+U can choose the wrong magnetic order, or give one to a crystal that really has none."], "caution": "The crystal's structure or ground state is in some doubt; see the notes after the results.", "structure": {"cell": {"a": 4.512, "c": 9.121}, "sites": [["Cr", "2a", 0, 0, 0], ["V", "2a", 0, 0, 0.3356], ["Mo", "2a", 0, 0, 0.665], ["O", "4c", 0.1946, 0.1946, 0.498], ["O", "4c", 0.1992, 0.1992, 0.1681], ["O", "4c", 0.2032, 0.2032, 0.8344]], "relaxed_in": "r²SCAN+U (U = 1 eV on Cr, 1 eV on V and 2.7 eV on Mo)", "starting_structure": "a calculated one from the Alexandria database"}, "values": {"filled_shells": {"Cr 3d": {"electrons_per_atom": 4.0, "centre_eV": -2.47, "lower_mark_eV": -5.7, "upper_mark_eV": -0.4}, "V 3d": {"electrons_per_atom": 2.9, "centre_eV": -3.19, "lower_mark_eV": -6.0, "upper_mark_eV": -0.2}, "Mo 4d": {"electrons_per_atom": 3.4, "centre_eV": -4.4, "lower_mark_eV": -6.7, "upper_mark_eV": -0.5}, "O 2p": {"electrons_per_atom": 4.9, "centre_eV": -3.73, "lower_mark_eV": -6.0, "upper_mark_eV": -1.5}}, "shares_within_0.3_eV_of_the_valence_band_top_percent": {"O 2p": 35, "V 3d": 30, "Cr 3d": 18, "Mo 4d": 13, "the rest": 3}, "shares_within_0.3_eV_of_the_conduction_band_bottom_percent": {"V 3d": 49, "Mo 4d": 30, "O 2p": 12, "Cr 3d": 7, "the rest": 1}, "shares_of_the_highest_filled_state_percent": {"O 2p": 51, "Cr 3d": 46, "Mo 4d": 1, "V 3d": 1, "the rest": 1}, "shares_of_the_lowest_empty_state_percent": {"V 3d": 51, "Mo 4d": 33, "Cr 3d": 8, "O 2p": 6, "the rest": 1}, "other_spins_edge_below_the_valence_band_top_eV": 0.84, "other_spins_edge_above_the_conduction_band_bottom_eV": 1.15, "top_and_bottom_have_opposite_spins": false}, "ground_state": {"method": "r²SCAN+U", "program": "our DFT code", "energy_above_hull_meV_per_atom": 0, "magnetic_order": "ferromagnetic"}, "notes_on_the_results": {"notes": ["The remaining notes are on the crystal's structure and ground state.", "The gap depends on the magnetic order: on the k-points of the final runs in r²SCAN+U, an order with opposed spins at +17.4 meV per Cr or V or Mo atom has a gap about 0.3 eV wider than the given order's.", "The electrons with a U may settle in several states, and this is the lowest that a search found in this cell."]}, "run_times": {"this_property": ["Our DFT code, r²SCAN+U single point with density of states (18 atoms, 196 k-points, 864-point k-mesh for the density of states, spin-polarised): 57 s on 16 vCPUs (AMD EPYC)."]}}